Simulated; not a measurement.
{"formula": "Y3Si6N11", "space_group": "P4bm", "property": "electric field gradients and quadrupole couplings", "method": {"name": "r²SCAN", "program": "dft", "known_error": "In our tests on 74 crystals, 83 quadrupole couplings of various elements lay typically 10% from the measured ones, and within 25% four times in five, though small ones can be far off."}, "notes": ["The gradients are for atoms at rest. Vzz is the tensor's principal value of largest size. A coupling is the size of eQVzz/h, for the isotope's tabulated quadrupole moment Q (Stone, IAEA, INDC(NDS)-0833, 2021). A site's number counts its element's sites in the structure's order.", "The remaining notes are on the crystal's structure and ground state.", "The gap in r²SCAN is typically 20 to 30% too narrow, by our tests."], "caution": "Some of these results are doubtful; see the notes after them.", "structure": {"cell": {"a": 9.9, "c": 4.85}, "sites": [["Y", "2a", 0, 0, 0], ["Y", "4c", 0.1826, 0.6826, 0.0128], ["Si", "4c", 0.3809, 0.8809, 0.07], ["Si", "8d", 0.0798, 0.2083, 0.5579], ["N", "2b", 0.5, 0, 0.1012], ["N", "4c", 0.3476, 0.8476, 0.7218], ["N", "8d", 0.0791, 0.2235, 0.2036], ["N", "8d", 0.0793, 0.8189, 0.6799]], "relaxed_in": "r²SCAN", "starting_structure": "a calculated one from the Materials Project"}, "values": {"sites": {"Y1": {"Vzz_1e21_V_per_m2": 9.05, "asymmetry": 0.0}, "Y2": {"Vzz_1e21_V_per_m2": -5.12, "asymmetry": 0.99}, "Si1": {"Vzz_1e21_V_per_m2": -2.41, "asymmetry": 0.7}, "Si2": {"Vzz_1e21_V_per_m2": 1.81, "asymmetry": 0.2}, "N1": {"Vzz_1e21_V_per_m2": -2.98, "asymmetry": 0.4, "Vzz_axis": "along c", "isotope": "14N", "quadrupole_coupling_size_MHz": 1.47, "highest_NQR_line_MHz": 1.25}, "N2": {"Vzz_1e21_V_per_m2": -3.09, "asymmetry": 0.27, "Vzz_axis": "at 81° to its shortest bond (to Si)", "isotope": "14N", "quadrupole_coupling_size_MHz": 1.53, "highest_NQR_line_MHz": 1.25}, "N3": {"Vzz_1e21_V_per_m2": 1.72, "asymmetry": 0.36, "Vzz_axis": "at 41° to its shortest bond (to Si)", "isotope": "14N", "quadrupole_coupling_size_MHz": 0.848, "highest_NQR_line_MHz": 0.711}, "N4": {"Vzz_1e21_V_per_m2": 1.4, "asymmetry": 0.3, "Vzz_axis": "at 33° to its shortest bond (to Si)", "isotope": "14N", "quadrupole_coupling_size_MHz": 0.694, "highest_NQR_line_MHz": 0.572}}}, "ground_state": {"method": "r²SCAN", "program": "dft", "energy_above_hull_meV_per_atom": 0, "magnetic_order": "none"}, "notes_on_the_results": {"notes": ["By Löwdin's projections, N1's p orbital along the axis of Vzz holds 1.64 electrons, and the two across it 1.48 each on average; N2's p orbital along the axis of Vzz holds 1.65 electrons, and the two across it 1.48 each on average; N3's p orbital along the axis of Vzz holds 1.43 electrons, and the two across it 1.55 each on average. These counts move charge from anions to cations, so they compare only between sites with like neighbours, and to about 0.03 electron. In our tests an imbalance of under 0.2 electron followed the gradient poorly.", "Where the asymmetry is near 1, Vzz's sign and axis say little."]}, "run_times": {"this_property": ["r²SCAN single point with electric field gradients (40 atoms, 80 k-points): 13 s on 16 vCPUs (AMD EPYC).", "r²SCAN single point (40 atoms, 80 k-points): 19 s on 16 vCPUs (AMD EPYC).", "Together these used 8.5 vCPU-minutes."]}}